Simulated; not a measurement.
{"formula": "Bi2WO6", "space_group": "Pca2_1", "property": "an insulator's quasiparticle gap, as photoemission measures it", "method": {"name": "G₀W₀, starting from the crystal as relaxed in r²SCAN", "program": "dft", "settings": {"start": "PBE"}, "as_run": ["G₀W₀ from PBE, by the DFT code, on the structure that r²SCAN relaxed in the DFT code, with the screening's full dependence on frequency and without spin–orbit coupling or phonons."], "by_quantity": ["band gap, least direct gap: G₀W₀ from PBE"], "in_general": "One step of many-body perturbation theory corrects a starting functional's band edges for screened exchange and correlation. Excitons, phonons and spin–orbit coupling, which usually lower absorption edges, are left out. Started from r²SCAN it averaged 0.1 eV above 24 simple solids' measured gaps, and started from HSE06 0.3, scattering by 0.2. From r²SCAN, shallow filled d levels left gaps too narrow, by 1.4 eV in CuCl and 0.5 in ZnO, probably partly because our basis is incomplete. The DFT code calculates the quasiparticle levels. Our own scripts extrapolate them in plane waves and k-points, interpolate the corrections onto the crystal's denser bands, and for heavy atoms may estimate spin–orbit coupling from its effect in r²SCAN.", "caveats": ["One step of GW depends on its start. From PBE it usually leaves gaps too narrow, most with shallow filled d levels, or where it more than doubles PBE's gap."]}, "notes": ["G₀W₀ from PBE, by the DFT code, on the structure that r²SCAN relaxed in the DFT code, with the screening's full dependence on frequency and without spin–orbit coupling or phonons."], "structure": {"cell": {"a": 5.48, "b": 16.569, "c": 5.5}, "sites": [["Bi", "4a", 0.0228, 0.0768, 0], ["Bi", "4a", 0.0242, 0.5768, 0.4917], ["W", "4a", -0.0042, 0.7503, 0.0297], ["O", "4a", 0.0701, 0.1422, 0.6092], ["O", "4a", 0.0755, 0.643, 0.0977], ["O", "4a", 0.2149, 0.7694, 0.7952], ["O", "4a", 0.2283, 0.2688, 0.8498], ["O", "4a", 0.2356, 1.0003, 0.2863], ["O", "4a", 0.2352, 0.5005, 0.7766]], "relaxed_in": "r²SCAN", "starting_structure": "a measured one from the Crystallography Open Database"}, "values": {"band_gap_by_G₀W₀_from_PBE_in_eV": 3.58, "least_direct_gap_by_G₀W₀_from_PBE_in_eV": 3.58, "excess_of_the_least_direct_gap_over_the_band_gap_by_G₀W₀_from_PBE_in_eV": 0}, "notes_on_the_results": {"notes": ["Band gap by G₀W₀: 3.58 eV, direct, at Γ. Other k-points, in another valley or along a flat band, lie so near an edge in energy that whether the gap is direct is too close to tell. Taken at face value, the conduction band is 0.04 eV higher at a point near k = (0.17, 0.5, 0) than at Γ. Here k is in the reciprocal axes of the conventional cell.", "In PBE, G₀W₀'s two edge states lie 2.30 eV apart. With bare exact exchange in place of PBE's exchange and correlation they would lie 11.2 eV apart, so screening takes back 7.6 eV. The quasiparticles' weights Z are 0.75 at the top and 0.78 at the bottom.", "Convergence: 12 k-points, with the screening and the empty bands cut off at 100 eV, give an unconverged 3.42 eV. Extrapolating the mesh, from 4 and 12 points, changes that by +0.01 eV. Extrapolating the basis, by runs with harder PAW files and cutoffs of up to 260 eV on a coarser mesh, and by a remainder that is fitted to higher cutoffs in small cells, changes it by +0.15 eV. The numerical error is about ±0.06 eV, mostly from the basis.", "Spin–orbit coupling narrows r²SCAN's gap by 0.07 eV."], "on_the_method": {"caveats": ["The numerical error is about ±0.06 eV, mostly from the basis."], "uncertainty_of_the_calculation": {"band gap": "0.06 eV"}}}, "run_times": {"this_calculation": ["G₀W₀@PBE quasiparticle energies with their ground state, 2 runs (36 atoms, 1,294 bands, 100 eV screening cutoff): 5.1 min (2 k-points) and 15 min (4 k-points) on 4 vCPUs (AMD EPYC).", "G₀W₀@PBE quasiparticle energies with their ground state, 3 runs (36 atoms): from 5.5 min (2 k-points, 1,440 bands, 105 eV screening cutoff) to 21 min (12 k-points, 1,294 bands, 100 eV screening cutoff) on 16 vCPUs, summing to 44 min.", "G₀W₀@PBE quasiparticle energies with their ground state (36 atoms, 2 k-points, 4,974 bands, 260 eV screening cutoff): 29 min on 60 vCPUs (AMD EPYC).", "r²SCAN single point with band energies, 2 runs (36 atoms, 18 k-points): 27 s (bands at 5 k-points) and 29 s (bands at 3 k-points) on 4 vCPUs (AMD EPYC).", "r²SCAN+SOC single point with band energies (36 atoms, 18 k-points, with a search for the band edges over many further k-points): 3.4 min on 16 vCPUs (Intel Xeon).", "Together these used 43 vCPU-hours."]}}